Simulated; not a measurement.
{"formula": "Mg2CuGe2", "space_group": "C2/m", "property": "electric field gradients and quadrupole couplings", "method": {"name": "r²SCAN", "program": "dft", "known_error": "In our tests on 74 crystals, 83 quadrupole couplings of various elements lay typically 10% from the measured ones, and within 25% four times in five, though small ones can be far off."}, "notes": ["The gradients are for atoms at rest. Vzz is the tensor's principal value of largest size. A coupling is the size of eQVzz/h, for the isotope's tabulated quadrupole moment Q (Stone, IAEA, INDC(NDS)-0833, 2021). A site's number counts its element's sites in the structure's order."], "structure": {"cell": {"a": 9.857, "b": 4.116, "c": 9.769, "beta": 117.69}, "sites": [["Mg", "4i", 0.0066, 0, 0.3276], ["Mg", "4i", 0.1867, 0, 0.1076], ["Cu", "4i", 0.278, 0, 0.651], ["Ge", "4i", 0.3582, 0, 0.4335], ["Ge", "4i", 0.4747, 0, 0.1167]], "relaxed_in": "r²SCAN", "starting_structure": "a calculated one from the Alexandria database"}, "values": {"sites": {"Mg1": {"Vzz_1e21_V_per_m2": 0.45, "asymmetry": 0.15, "isotope": "25Mg", "quadrupole_coupling_size_MHz": 2.19, "highest_NQR_line_MHz": 0.654}, "Mg2": {"Vzz_1e21_V_per_m2": 0.55, "asymmetry": 0.43, "isotope": "25Mg", "quadrupole_coupling_size_MHz": 2.65, "highest_NQR_line_MHz": 0.769}, "Cu": {"Vzz_1e21_V_per_m2": 2.16, "asymmetry": 0.68, "Vzz_axis": "towards a neighbouring Ge", "isotope": "63Cu", "quadrupole_coupling_size_MHz": 11.5, "highest_NQR_line_MHz": 6.17}, "Ge1": {"Vzz_1e21_V_per_m2": 6.03, "asymmetry": 0.71, "isotope": "73Ge", "quadrupole_coupling_size_MHz": 28.6, "highest_NQR_line_MHz": 4.56}, "Ge2": {"Vzz_1e21_V_per_m2": 6.25, "asymmetry": 0.74, "isotope": "73Ge", "quadrupole_coupling_size_MHz": 29.6, "highest_NQR_line_MHz": 4.71}}}, "ground_state": {"method": "r²SCAN", "program": "dft", "energy_above_hull_meV_per_atom": 72, "magnetic_order": "none"}, "notes_on_the_results": {"notes": ["By Löwdin's projections, Cu's d orbitals hold 9.74 electrons, and dxy + dx²−y² − (dxz + dyz)/2 − dz² is −0.03, with z along the axis of Vzz. These counts move charge from anions to cations, so they compare only between sites with like neighbours, and to about 0.03 electron. A positive imbalance makes Vzz more positive, but uneven p orbitals, which aren't counted, often outweigh it.", "At Mg1, Mg2, Ge1 and Ge2, a coarser mesh of k-points may change the gradient by up to a quarter, or by 0.04 × 10²¹ V/m² where it is small.", "The remaining notes are on the crystal's structure and ground state.", "The crystal's relaxation began in space group P-1 with 10 atoms in the primitive cell, and ended within 0.03 Å of the higher symmetry of space group C2/m."]}, "run_times": {"this_property": ["r²SCAN single point with electric field gradients, 2 runs (10 atoms): 34 s (1,248 k-points) and 51 s (2,400 k-points) on 16 vCPUs (AMD EPYC).", "r²SCAN single point (10 atoms, 540 k-points): 30 s on 16 vCPUs (AMD EPYC).", "Together these used 31 vCPU-minutes."]}}